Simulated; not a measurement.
{"conductor": "Ir (fcc)", "boundary": "Σ3 (112)[1-10] symmetric tilt boundary", "disorientation_deg": 60.0, "guest": "Ta", "series": ["The resistance that guests add to the Σ3 (112)[1-10] symmetric tilt boundary of Ir (fcc)", "The resistance that Ta adds to conductors' grain boundaries"], "method": "Landauer transmission at zero bias between two semi-infinite perfect crystals, from plane-wave PAW DFT in our DFT code, in r²SCAN, PBEsol, LAK (the meta-GGA of Lebeda, Aschebrock and Kümmel) and PBEsol+SOC (with spin–orbit coupling), all on one structure. The junction's potential comes from a slab of 62 atoms, with about 15 Å or more of each crystal, k-points that span 38 Å or more, a Gaussian smearing of 0.1 eV and no search for lower electronic states. Each crystal's potential comes from a bulk run of its own. The plane waves fade out smoothly around 570 eV in r²SCAN, 330 eV in PBEsol, 570 eV in LAK and 330 eV in PBEsol+SOC. The conductance per area, G, is averaged over the electrons' energies at 300 K, with the atoms at rest, and is summed over 1,156 inequivalent k-points in r²SCAN, which the program refined. With G₁ and G₂ the perfect crystals' ballistic conductances, the specific resistance is 1/G − (1/G₁ + 1/G₂)/2, a formula that takes the arriving electrons' directions to be randomised. 1 fΩ m² is 10⁻¹⁵ Ω m². Those sizes and methods are of the cell with 5.52 guests per nm². The clean boundary has the same cutoffs, in its own repeat.", "structure_found_by": "The clean boundary is flat, ordered and at 0 K. 2,336 trials on interatomic potentials, ranked by the learned potential PET-MAD, proposed its forms. r²SCAN relaxed the best in a periodic bicrystal, whose boundaries are about 13 Å apart, and this is the lowest that ended soundly, or the simplest that ties with it. It was then set between two perfect crystals at r²SCAN's lattice, which were held at the offset of that bicrystal's grains, and r²SCAN relaxed the 19 Å between them again, in a slab with about 7 Å or more of each. At 1.38 guests per nm², a learned potential proposed the guest's sites, r²SCAN relaxed 6 of them, and the lowest sound one was taken. Each denser cell starts from that site in a smaller repeat, with no new search, so it needn't be the lowest form at its coverage, and whether it would form wasn't calculated. Every cell was relaxed as a bicrystal with guests at one of its two boundaries, whose grains could part and slide, and then between perfect crystals as the clean one was. The guests are an ordered array, and not a random one. The dilute guest had no moment over 0.1 μB, so no cell has spin.", "tests": "On 15 ordered grain boundaries in 11 conductors, 25 Å of each crystal in the slab changed the resistance by at most 0.5%. Relaxing a region about 10 Å thicker around each of those boundaries changed its resistance by at most 2%. As a second code, SIESTA with TBtrans repeated 200 of our smaller ordered boundaries in PBEsol, on the same structures and by the same formula. Of those, 95 had a guest, and 183 were drawn at random. It gave no result on 2 more. Our DFT code's whole resistance differed from SIESTA's by a median 1.3%, and by at most 20%. In seven null tests, in which the guest was the host's own atom in a shaken supercell, the resistance came within 1.5% of the clean boundary's, and our margin for a real change is twice that. Without the refined run, what the guests add in the main method moved by a median 0.2% of the clean boundary's resistance, and by at most 3%, in 51 cells of 19 cases. A null test at copper's coherent twin was then 3.6% off, so without that run the margin is 7% at a boundary that reflects under a tenth.", "lab_check": "We found no usable measurement of what a known amount of an impurity adds to a boundary's resistance. On elemental metals' clean boundaries this method missed its lab check, as in earlier studies, since real polycrystals resisted up to several times as much.", "the_dilute_site": {"about": "In r²SCAN, PBEsol and RPBE, on r²SCAN's structures, scaled to each method's lattice, at a fixed length and at 0 K. A negative energy favours the boundary over the guest's lowest site in the bulk. In 20 tests, twice the area moved such an energy by about 0.04 eV on average (3 to 6% of the mean size), and by 0.2 eV at most. The lab check above isn't of these energies.", "sort": "in place of Ir", "distance_from_the_boundary's_plane_A": 4.34, "segregation_energy_eV": {"r²SCAN": -0.1, "PBEsol": -0.1, "RPBE": -0.09}}, "by_coverage": [{"guests_per_nm2": 1.38, "guests'_spacing_along_their_rows_and_between_those_A": [8.6, 8.4], "doubts": ["Some of these results are doubtful; see the notes after them."], "results": {"r²SCAN": {"specific_resistance_fOhm_m2": 0.621, "conductance_per_fOhm_m2": 0.8914, "perfect_crystal's_ballistic_conductance_per_fOhm_m2": 2.0, "percent_of_channels_reflected": 55.3, "program's_estimate_of_the_k_sum's_error_in_the_conductance_percent": 0.8}, "PBEsol": {"specific_resistance_fOhm_m2": 0.608, "conductance_per_fOhm_m2": 0.9047, "perfect_crystal's_ballistic_conductance_per_fOhm_m2": 2.01, "percent_of_channels_reflected": 55.1, "program's_estimate_of_the_k_sum's_error_in_the_conductance_percent": 0.9}, "LAK": {"specific_resistance_fOhm_m2": 0.649, "conductance_per_fOhm_m2": 0.8632, "perfect_crystal's_ballistic_conductance_per_fOhm_m2": 1.96, "percent_of_channels_reflected": 56.0, "program's_estimate_of_the_k_sum's_error_in_the_conductance_percent": 0.8}, "PBEsol+SOC": {"specific_resistance_fOhm_m2": 0.662, "conductance_per_fOhm_m2": 0.8415, "perfect_crystal's_ballistic_conductance_per_fOhm_m2": 1.9, "percent_of_channels_reflected": 55.7, "program's_estimate_of_the_k_sum's_error_in_the_conductance_percent": 0.9}}, "clean_boundary's_specific_resistance_fOhm_m2": {"r²SCAN": 0.575, "PBEsol": 0.563, "LAK": 0.603, "PBEsol+SOC": 0.602}, "added_resistance_fOhm_m2": {"r²SCAN": 0.046, "PBEsol": 0.046, "LAK": 0.046, "PBEsol+SOC": 0.061}, "added_as_percent_of_the_clean": {"r²SCAN": 8, "PBEsol": 8, "LAK": 8, "PBEsol+SOC": 10}, "agreement": "All 4 methods with a value have it raise the resistance, by 8% to 10%.", "in_r²SCAN": {"guest's_neighbours_within_1.25_times_its_shortest_bonds_A": {"Ir": [2.69, 2.69, 2.69, 2.71, 2.71, 2.74, 2.74, 2.74, 2.74, 2.76, 2.76, 2.77]}, "widening_over_the_clean_boundary_A": 0.02, "grains'_slide_from_the_start_A": 0.01, "largest_change_in_a_distance_under_3.5_A_from_the_start_A": 0.01, "guest's_Bader_charge_e": 1.77}, "notes_on_the_results": {"doubts": ["In r²SCAN and PBEsol and LAK and PBEsol+SOC this cell or the clean one lacks the second, refined self-consistent run, so their difference is less sure.", "In the transmission's longer slab r²SCAN leaves a force of 0.10 eV/Å on a relaxed atom."]}}, {"guests_per_nm2": 2.76, "guests'_spacing_along_their_rows_and_between_those_A": [5.4, 6.7], "doubts": ["Some of these results are doubtful; see the notes after them."], "results": {"r²SCAN": {"specific_resistance_fOhm_m2": 0.683, "conductance_per_fOhm_m2": 0.8456, "perfect_crystal's_ballistic_conductance_per_fOhm_m2": 2.0, "percent_of_channels_reflected": 57.8, "program's_estimate_of_the_k_sum's_error_in_the_conductance_percent": 0.8}, "PBEsol": {"specific_resistance_fOhm_m2": 0.672, "conductance_per_fOhm_m2": 0.8558, "perfect_crystal's_ballistic_conductance_per_fOhm_m2": 2.01, "percent_of_channels_reflected": 57.5, "program's_estimate_of_the_k_sum's_error_in_the_conductance_percent": 0.8}, "LAK": {"specific_resistance_fOhm_m2": 0.714, "conductance_per_fOhm_m2": 0.8189, "perfect_crystal's_ballistic_conductance_per_fOhm_m2": 1.97, "percent_of_channels_reflected": 58.4, "program's_estimate_of_the_k_sum's_error_in_the_conductance_percent": 0.8}, "PBEsol+SOC": {"specific_resistance_fOhm_m2": 0.738, "conductance_per_fOhm_m2": 0.7907, "perfect_crystal's_ballistic_conductance_per_fOhm_m2": 1.9, "percent_of_channels_reflected": 58.4, "program's_estimate_of_the_k_sum's_error_in_the_conductance_percent": 0.8}}, "clean_boundary's_specific_resistance_fOhm_m2": {"r²SCAN": 0.575, "PBEsol": 0.563, "LAK": 0.603, "PBEsol+SOC": 0.602}, "added_resistance_fOhm_m2": {"r²SCAN": 0.108, "PBEsol": 0.109, "LAK": 0.11, "PBEsol+SOC": 0.137}, "added_as_percent_of_the_clean": {"r²SCAN": 19, "PBEsol": 19, "LAK": 18, "PBEsol+SOC": 23}, "agreement": "All 4 methods with a value have it raise the resistance, by 18% to 23%.", "in_r²SCAN": {"guest's_neighbours_within_1.25_times_its_shortest_bonds_A": {"Ir": [2.67, 2.69, 2.69, 2.72, 2.72, 2.73, 2.74, 2.74, 2.75, 2.75, 2.77, 2.77]}, "widening_over_the_clean_boundary_A": 0.04, "grains'_slide_from_the_start_A": 0.04, "largest_change_in_a_distance_under_3.5_A_from_the_start_A": 0.06, "guest's_Bader_charge_e": 1.78}, "notes_on_the_results": {"doubts": ["In r²SCAN and PBEsol and LAK and PBEsol+SOC this cell or the clean one lacks the second, refined self-consistent run, so their difference is less sure.", "In the transmission's longer slab r²SCAN leaves a force of 0.13 eV/Å on a relaxed atom."]}}, {"guests_per_nm2": 5.52, "guests'_spacing_along_their_rows_and_between_those_A": [2.7, 6.7], "doubts": ["Some of these results are doubtful; see the notes after them."], "results": {"r²SCAN": {"specific_resistance_fOhm_m2": 0.798, "conductance_per_fOhm_m2": 0.7701, "perfect_crystal's_ballistic_conductance_per_fOhm_m2": 2.0, "percent_of_channels_reflected": 61.5, "program's_estimate_of_the_k_sum's_error_in_the_conductance_percent": 0.7}, "PBEsol": {"specific_resistance_fOhm_m2": 0.785, "conductance_per_fOhm_m2": 0.7802, "perfect_crystal's_ballistic_conductance_per_fOhm_m2": 2.01, "percent_of_channels_reflected": 61.3, "program's_estimate_of_the_k_sum's_error_in_the_conductance_percent": 0.7}, "LAK": {"specific_resistance_fOhm_m2": 0.833, "conductance_per_fOhm_m2": 0.7453, "perfect_crystal's_ballistic_conductance_per_fOhm_m2": 1.97, "percent_of_channels_reflected": 62.1, "program's_estimate_of_the_k_sum's_error_in_the_conductance_percent": 0.7}, "PBEsol+SOC": {"specific_resistance_fOhm_m2": 0.868, "conductance_per_fOhm_m2": 0.7179, "perfect_crystal's_ballistic_conductance_per_fOhm_m2": 1.9, "percent_of_channels_reflected": 62.3, "program's_estimate_of_the_k_sum's_error_in_the_conductance_percent": 0.8}}, "clean_boundary's_specific_resistance_fOhm_m2": {"r²SCAN": 0.575, "PBEsol": 0.563, "LAK": 0.603, "PBEsol+SOC": 0.602}, "added_resistance_fOhm_m2": {"r²SCAN": 0.224, "PBEsol": 0.223, "LAK": 0.23, "PBEsol+SOC": 0.266}, "added_as_percent_of_the_clean": {"r²SCAN": 39, "PBEsol": 40, "LAK": 38, "PBEsol+SOC": 44}, "agreement": "All 4 methods with a value have it raise the resistance, by 38% to 44%.", "in_r²SCAN": {"guest's_neighbours_within_1.25_times_its_shortest_bonds_A": {"Ir": [2.69, 2.7, 2.7, 2.74, 2.74, 2.75, 2.75, 2.75, 2.77, 2.77], "Ta": [2.72, 2.72]}, "widening_over_the_clean_boundary_A": 0.09, "grains'_slide_from_the_start_A": 0.07, "largest_change_in_a_distance_under_3.5_A_from_the_start_A": 0.08, "guest's_Bader_charge_e": 1.52}, "notes_on_the_results": {"doubts": ["In r²SCAN and PBEsol and LAK and PBEsol+SOC this cell or the clean one lacks the second, refined self-consistent run, so their difference is less sure.", "In the transmission's longer slab r²SCAN leaves a force of 0.14 eV/Å on a relaxed atom."]}}], "the_boundary": {"about": "In r²SCAN, for the clean boundary in the periodic bicrystal. A bond joins atoms within 3.28 Å. An atom is disturbed if its neighbours lie, as a root mean square, over a tenth of the shortest bond from their places in either grain.", "lattice_constants_A": [3.845, 3.845, 3.845], "energy_J_m2": 0.97, "excess_volume_A3_per_A2": 0.23, "repeat's_area_A2": 18.1, "the_boundary's_plane_is": "a glide plane", "disturbed_atoms_per_nm2": 33.1, "net_bonds_missing_per_nm2": 22.1, "shortest_distances_A": {"bicrystal": {"Ir–Ir": 2.62}, "bulk": {"Ir–Ir": 2.72}}}, "structure_at_5.52_guests_per_nm2": {"guest's_place_among_the_atoms_between_counted_from_0": 6, "repeat_in_the_plane_A": [[2.7188, 0.0, 0.0], [0.0, 6.6597, 0.0]], "lower_crystal": {"fills_the_heights_below_A": 3.26, "vectors_A": [[-2.7188, 0.0, 0.0], [0.0, -6.6597, 0.0], [1.3594, -2.2199, 0.7849]], "atoms_A": [["Ir", 2.037, 3.903, 6.792]]}, "atoms_between_A": [["Ir", 2.037, 6.123, 3.627], ["Ir", 0.678, 3.901, 4.439], ["Ir", 2.037, 1.652, 5.232], ["Ir", 0.678, 6.12, 6.039], ["Ir", 2.037, 3.933, 6.788], ["Ir", 0.678, 1.679, 7.597], ["Ta", 2.037, 6.116, 8.453], ["Ir", 0.678, 3.885, 9.129], ["Ir", 2.037, 1.643, 10.012], ["Ir", 0.678, 6.153, 10.847], ["Ir", 2.037, 3.914, 11.478], ["Ir", 0.678, 1.737, 12.318], ["Ir", 0.678, 4.971, 13.427], ["Ir", 2.037, 0.495, 14.204], ["Ir", 0.678, 2.723, 14.901], ["Ir", 2.037, 4.936, 15.717], ["Ir", 0.678, 0.503, 16.54], ["Ir", 2.037, 2.718, 17.274], ["Ir", 0.678, 4.929, 18.084], ["Ir", 2.037, 0.483, 18.869], ["Ir", 0.677, 2.71, 19.627], ["Ir", 2.037, 4.927, 20.437], ["Ir", 0.677, 0.489, 21.221], ["Ir", 2.037, 2.707, 21.988]], "upper_crystal": {"fills_the_heights_above_A": 22.392, "vectors_A": [[2.7188, 0.0, 0.0], [0.0, 6.6597, 0.0], [-1.3594, 2.2199, 0.7849]], "atoms_A": [["Ir", 2.037, 0.49, 18.86]]}}, "run_times": ["r²SCAN relaxation between two leads, in our DFT code, 2 runs (42 atoms): 56 to 275 s each on 16 vCPUs (AMD EPYC, Intel Xeon Platinum 8488C).", "r²SCAN relaxation of a bicrystal and its third vector, in our DFT code, 2 runs (128 atoms): 101 to 155 s each on 32 vCPUs (AMD EPYC, AMD EPYC 9755).", "r²SCAN relaxation between two leads, in our DFT code, 2 runs (84 to 168 atoms): 156 to 923 s each on 32 vCPUs (AMD EPYC, AMD EPYC 9755).", "r²SCAN transmission in our DFT code (248 atoms): 370 s on one H100.", "PBEsol transmission in our DFT code (248 atoms): 270 s on one H100.", "LAK transmission in our DFT code (248 atoms): 398 s on one H100.", "PBEsol+SOC transmission in our DFT code, 2 runs (124 to 248 atoms): 468 to 1,513 s each on one H100.", "r²SCAN transmission in our DFT code, 2 runs (62 atoms): 892 to 1,772 s each on 16 vCPUs (Intel Xeon 6975P-C, Intel Xeon Platinum 8488C).", "PBEsol transmission in our DFT code, 2 runs (62 atoms): 503 to 1,790 s each on 16 vCPUs (Intel Xeon, Intel Xeon Platinum 8488C).", "LAK transmission in our DFT code, 2 runs (62 atoms): 877 to 1,681 s each on 16 vCPUs (Intel Xeon 6975P-C, Intel Xeon Platinum 8488C).", "PBEsol+SOC transmission in our DFT code, 2 runs (62 atoms): 1,005 to 2,604 s each on 32 vCPUs (AMD EPYC, Intel Xeon).", "r²SCAN relaxation of a bicrystal and its third vector, in our DFT code, 4 runs (32 to 64 atoms): 42 to 197 s each on 16 vCPUs (Intel Xeon 6975P-C).", "r²SCAN transmission in our DFT code (124 atoms): 2,326 s on 32 vCPUs (AMD EPYC 9755).", "PBEsol transmission in our DFT code (124 atoms): 1,389 s on 32 vCPUs (AMD EPYC).", "LAK transmission in our DFT code (124 atoms): 2,164 s on 32 vCPUs (AMD EPYC)."]}